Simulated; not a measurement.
{"formula": "LiGeF5", "space_group": "C2/c", "property": "effective masses", "method": {"name": "r²SCAN without spin–orbit coupling or phonons, as the bare bands' conductivity masses, averaged over each edge's carriers at 300 K", "program": "The DFT code and BoltzTraP2 26.3.1", "known_error": "We have no test on bands as narrow as its holes', whose masses depend strongly on the functional, and whose real carriers often hop as small polarons, while in our tests the electrons' masses of 12 semiconductors were 8% off HSE06's."}, "notes": ["A carrier's mass is the harmonic mean over directions.", "The distance to the next band is the least at one k-point, among the states within 0.1 eV of the edge.", "The remaining notes are on the crystal's structure and ground state.", "The gap of a halide in r²SCAN is typically 25 to 35% too narrow, by our tests."], "values": {"electron_mass_mₑ": 0.84, "electron_masses_by_direction_mₑ": {"at 2° from c": 0.7, "across that direction": 0.93}, "electron_density_of_states_mass_mₑ": 0.83, "effective_density_of_conduction_states_at_300_K_per_cm3": 1.9e+19, "conduction_bottom_at": "Γ", "distance_to_the_next_conduction_band_eV": 2.33, "hole_mass_mₑ": 13, "hole_masses_by_direction_mₑ": {"at 7° from [101]": 8.1, "along b": 11, "at 11° from [10−1]": 43}, "hole_density_of_states_mass_mₑ": 11, "effective_density_of_valence_states_at_300_K_per_cm3": 9.5e+20, "valence_top_at": "Γ", "distance_to_the_next_valence_band_eV": 0.0}, "structure": {"cell": {"a": 7.8, "b": 6.81, "c": 7.316, "beta": 118.37}, "sites": [["Li", "4e", 0, 0.4245, 0.25], ["Ge", "4a", 0, 0, 0], ["F", "4e", 0, 0.9291, 0.25], ["F", "8f", 0.0358, 0.2499, 0.463], ["F", "8f", 0.2543, 0.0376, 0.1377]], "relaxed_in": "r²SCAN", "starting_structure": "a calculated one from the Alexandria database"}, "ground_state": {"method": "r²SCAN", "program": "dft", "energy_above_hull_meV_per_atom": 0, "magnetic_order": "none"}, "run_times": {"this_property": ["r²SCAN single point with band energies, 5 runs (14 atoms, 60 k-points): from 8 s (bands at 97 k-points) to 14 s (bands at 293 k-points) on 16 vCPUs, summing to 54 s.", "BoltzTraP2, band interpolation and Boltzmann transport (14 atoms, 5 bands, 573 irreducible k-points): 8 s on 4 vCPUs (AMD EPYC).", "Together these used 15 vCPU-minutes."]}}